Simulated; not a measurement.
{"formula": "Cs2KMoF6", "space_group": "Fm-3m", "property": "a calculation that gave no result", "of": {"calculation": "magnetocrystalline anisotropy", "settings": {"functional": "r2SCAN", "self-consistent": false}}, "method": {"name": "magnetocrystalline anisotropy, for the crystal as relaxed in r²SCAN+U (U = 2.7 eV on Mo)", "program": "dft"}, "notes": ["The remaining notes are on the crystal's structure and ground state.", "The gap in r²SCAN+U may be too narrow, but a U on Mo or W can also open a gap in a crystal that is really a metal.", "r²SCAN+U can choose the wrong magnetic order, or give one to a crystal that really has none."], "caution": "The crystal's structure or ground state is in some doubt; see the notes after the results.", "structure": {"cell": {"a": 9.219}, "sites": [["Cs", "8c", 0.25, 0.25, 0.25], ["K", "4a", 0, 0, 0], ["Mo", "4b", 0.5, 0.5, 0.5], ["F", "24e", 0.2758, 0, 0]], "relaxed_in": "r²SCAN+U (U = 2.7 eV on Mo)", "starting_structure": "a calculated one from the Materials Project"}, "ground_state": {"method": "r²SCAN+U", "program": "dft", "energy_above_hull_meV_per_atom": 0, "magnetic_order": "ferromagnetic", "kind_of_order_is_decided_in_this_method": false}, "notes_on_the_results": {"notes": ["It gave no orbital moments. In r²SCAN the spin moments within atomic spheres are Mo 1.72, F 0.04 μB. This calculation leaves out the U, so its moments and gap differ from the ground state's. The net spin moment gives μ₀M = 0.18 T. Without spin–orbit coupling, and on a rough k-mesh, the gap is about 3.1 eV. The crystal and its order are cubic, so to second order in the coupling no direction is favoured. The fourth-order constant that is left isn't calculated. No orbital moments are given, since they come from second variation, which fails for this crystal. The finest k-mesh has 64 points, with a smearing of 0.05 eV.", "The remaining notes are on the crystal's structure and ground state.", "The magnetic order is undecided, since the lowest states are too close to rank with confidence.", "The gap depends on the order: in r²SCAN+U and on the same k-points, another state, with opposed spins and no net moment, has a gap that is 0.09 eV wider."]}, "run_times": {"this_calculation": ["r²SCAN single point with force-theorem magnetic anisotropy, stopped by an error (10 atoms, 4×4×4 k-mesh, spin-polarised): 13 s on 16 vCPUs (AMD EPYC).", "r²SCAN single point (10 atoms, 4×4×4 k-mesh, spin-polarised): 14 s on 4 vCPUs (AMD EPYC).", "Together these used 4.4 vCPU-minutes."]}}